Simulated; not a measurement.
{"formula": "K2PtTe3O12", "space_group": "R-3m", "property": "relaxed structure and formation energy", "method": {"name": "r²SCAN", "program": "dft", "known_error": "On oxides and halides in our tests, it missed measured formation enthalpies by 0.07 eV per atom and volumes by 1% on average. Its competing phases and elements may have used any of our builds. Put on one zero, their energies agreed within 0.13 meV per atom in nine of ten, but about one magnetic run in fifty ended in another state."}, "notes": ["A learned potential took the relaxation's first steps, and DFT finished it. No distortion of lower symmetry was looked for, except any that an order of spins or orbitals brings, so the crystal may be unstable against one.", "The values with spin–orbit coupling rest on a further run, with no atom moved. All the others leave it out.", "The hull is built from a list of measured and predicted phases of these elements, in the same method. Most of those were relaxed by a learned potential and then loosely by DFT, which in a few left the potential's cell as it was.", "In our tests the cohesive energies of 22 transition metals missed by 0.4 eV per atom on average, and a compound carries its elements' errors in proportion.", "A label such as O1 counts that element's sites, in the structure's order.", "The formation energy is relative to bcc K, fcc Pt, trigonal Te and O₂ molecules.", "Our list of phases has no other structure of this formula, so none was compared.", "In our tests on compounds of Rh, Ir, Pd, Pt or Au with oxygen or a halogen, the gap in r²SCAN was typically 30 to 50% narrower than HSE06's, which may itself be too wide.", "With spin–orbit coupling a gap in r²SCAN is usually too narrow, so it needn't be nearer the real one than the gap without."], "structure": {"cell": {"a": 7.224, "c": 16.973}, "sites": [["K", "6c", 0, 0, 0.3719], ["Pt", "3a", 0, 0, 0], ["Te", "9d", 0.5, 0, 0.5], ["O", "18h", 0.1311, 0.8689, 0.1889], ["O", "18h", 0.1395, 0.8605, 0.9428]], "relaxed_in": "r²SCAN", "before_relaxation": {"source": "a guess, made by putting other elements into another crystal's structure, and relaxing or resizing it with learned potentials", "space_group": "R-3m", "cell": {"a": 7.252, "c": 17.096}, "sites": [["K", "6c", 0, 0, 0.3696], ["Pt", "3a", 0, 0, 0], ["Te", "9d", 0.5, 0, 0.5], ["O", "18h", 0.1312, 0.8688, 0.1903], ["O", "18h", 0.1381, 0.8619, 0.9425]]}}, "values": {"formation_energy_eV_per_atom": -1.217, "energy_above_hull_meV_per_atom": 0, "cohesive_energy_eV_per_atom": 3.9, "band_gap_eV": 1.7, "gap_is_direct": true, "least_direct_gap_eV": 1.7, "density_g_per_cm3": 5.51, "volume_Å3_per_atom": 14.2, "magnetic_order": "none", "formation_energy_with_spin_orbit_eV_per_atom": -1.211, "band_gap_with_spin_orbit_eV": 1.56, "least_direct_gap_with_spin_orbit_eV": 1.56, "dimensions_of_bonding": 3, "is_polar": false, "nearest_neighbours_Å": {"Te–O": 1.89, "Pt–O": 2.0, "K–O": 2.92}, "neighbours": {"K": "6 O (3 at 2.92 and 3 at 3.10 Å) [KO₆ octahedron; 6 more O at 3.51 to 3.59 Å]", "Pt": "6 O at 2.00 Å [PtO₆ octahedron, angles 82 to 98°]", "Te": "6 O (2 at 1.89 and 4 at 1.94 Å) [TeO₆ octahedron, angles 86 to 94°]", "O1": "2 Te at 1.94 Å (137° apart) and 1 K at 3.10 Å", "O2": "1 Te at 1.89 Å, 1 Pt at 2.00 Å (Te–O–Pt 129°) and 1 K at 2.92 Å"}, "lowest_mixture_of_other_formulas": [{"formula": "KTe2O6", "space_group": "C2/m", "share_of_atoms": 0.5, "formation_energy_eV_per_atom": -1.263, "structure_is_from": "the Materials Project"}, {"formula": "K2Te2O7", "space_group": "Imma", "share_of_atoms": 0.306, "formation_energy_eV_per_atom": -1.363, "structure_is_by_analogy": true}, {"formula": "PtO2", "space_group": "Pnnm", "share_of_atoms": 0.167, "formation_energy_eV_per_atom": -0.625, "structure_is_from": "the Materials Project"}, {"formula": "O2", "space_group": "C2/m", "share_of_atoms": 0.028, "formation_energy_eV_per_atom": -0.028, "structure_is_from": "the Materials Project"}], "energy_above_that_mixture_meV_per_atom": -64}, "notes_on_the_results": {"notes": ["Through its 6 O, Pt shares corners with 6 Te. Through its 6 O, Te shares corners with 2 Pt and 4 Te (Te–O–Te 137°). That count leaves out K.", "The relaxed crystal is itself among the listed phases, one built by analogy with a form of K₂TiTe₃O₁₂.", "No moments survive from a start with parallel spins.", "The band gap is direct, at Γ."]}, "run_times": {"relaxation_and_ground_state": ["The learned potential PET-MAD, first guess at the structure, which DFT may not use (18 atoms): 16 s on 4 vCPUs (AMD EPYC).", "r²SCAN single point, 3 runs (18 atoms): from 6 s (3×3×3 k-mesh) to 17 s (50 k-points, spin-polarised) on 4 vCPUs, summing to 39 s.", "r²SCAN relaxation (18 atoms, 50 k-points, 5 steps): 14 s on 4 vCPUs (AMD EPYC).", "r²SCAN single point with band energies, 2 runs (18 atoms, 50 k-points): 9 s (bands at 3 k-points) and 16 s (bands at 32 k-points) on 4 vCPUs.", "r²SCAN+SOC single point with band energies, 2 runs (18 atoms, 3×3×3 k-mesh): 7 s (with a search for the band edges over many further k-points) and 9 s (bands at 8 k-points) on 16 vCPUs (AMD EPYC).", "Together these used 11 vCPU-minutes."]}}